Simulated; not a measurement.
{"guest": "O", "face": "MnP-type RhSi(011)", "about": "O on the face and between the atoms under it. That bears on whether it gathers at the face of a growing film of RhSi, or is buried in it. The face was cut from the crystal with a = 5.57, b = 3.11, c = 6.39 Å, with Si outermost.", "coverage": "8 O atoms in the cell, or 10.1 on each nm². One goes under the face while the others stay on their sites.", "method": "Plane-wave PAW DFT in VASP 6.6.1, with its usual datasets at 450 eV. rev-vdW-DF2 made the structures, from the proposals of the learned potential PET-MAD. RPBE, BEEF-vdW and r²SCAN+rVV10 are single points on those, with all lengths scaled to each one's own lattice. The face is an ideal one, in a small cell with no other defect, and energies are electronic unless they say otherwise. The slab is Rh32Si32, 9.8 Å thick with its lowest 20 atoms held, in a cell of 0.79 nm² by 23.6 Å. Its k-mesh is 3×3 for structures and 4×4 shifted for energies, which are extrapolated from a Gaussian smearing of 0.2 eV, and have a dipole correction. The slab's runs have no spin, and each state was tested for a magnet from one start in rev-vdW-DF2. Against rev-vdW-DF2's, lengths are +0.8% in RPBE, +0.5% in BEEF-vdW, -0.5% in r²SCAN+rVV10. A depth is measured from the surface that a ball of radius 4 Å traces as it rolls over the film's nuclei. An atom is on the face where that is negative, shallow down to 2.15 Å, and deep from there to 4.3 Å.", "search": "PET-MAD relaxed 64 layers on the lone atom's sites, and DFT 1 of them. The layer is the lowest whose atoms all stay apart and on the face. It was then lowered by 3 moves of a single atom each to a better site on the face. The atom that goes under is PET-MAD's most weakly bound, among those whose removal moves no other by over 0.9 Å, if there are any. PET-MAD relaxed 480 starts of that atom, on the face and under it, and found 97 minima that leave the other atoms on their sites. DFT relaxed the lowest few of each zone, and also started in up to three shallow holes where PET-MAD has no minimum. A zone's state is the lowest that ended there. Any structure in which whole planes of the film had slid was set aside, even if lower, since these values are for the unfaulted film. PET-MAD then tried 0 bands between near minima, and 0 pushes of the atom. A top is the highest saddle that DFT converged on the lowest route that was found between two states, and was followed down on both sides. A route may begin at any site on the face whose depth is less than −0.8 Å, since moves along the face are taken to be easier. A lower state or route may exist, and a hop this near the face needn't have the bulk's barrier. Last, as a test, each buried state with a film atom over 0.6 Å off its clean site was shaken at random, by about 0.08 Å an atom, and relaxed again. One such shake can miss an unstable state.", "known_errors": ["Our check against measurements, mostly quoted ones, had only lone atoms in pure metals, with no halogen and only two on a lattice site. It added the interstitials' zero-point energies. For the deepest H's energy against the enthalpy of solution in the bulk, in 14 cases (H), rev-vdW-DF2 was off by a mean 0.11 eV (24% of their mean size), and by 21% in the changes between them, which met our mark. The first figure is 42% in RPBE, 52% in BEEF-vdW and 23% in r²SCAN+rVV10. For the face's state against the deepest, beside the enthalpy of segregation, in 15 cases (C, S, Si and H), rev-vdW-DF2 was off by a mean 0.29 eV (23% of their mean size), and by 56% in the changes between them, which missed our mark. The first figure is 25% in RPBE, 25% in BEEF-vdW and 30% in r²SCAN+rVV10. Those on a lattice site were off by 0.70 eV (50%) and 0.75 eV (79%), against measurements that we had marked beforehand as weak.", "For the barriers against measured ones, most of which are of diffusion in the bulk and were set beside the inner hop's, in 15 cases (C, H, N and O), rev-vdW-DF2 was off by a mean 0.24 eV (18% of their mean size), and by 34% in the changes between them, which missed our mark. The first figure is 17% in RPBE, 19% in BEEF-vdW and 19% in r²SCAN+rVV10.", "In random samples, the differences between a case's states and tops moved by a mean 0.01 eV (1% of their mean size) and at most 0.10 eV, in 174 cases, with two more k-points each way in rev-vdW-DF2. Lone atoms' formation energies then moved by a mean 0.01 eV (1% of their mean size) and at most 0.14 eV, in 171 cases. The Bader charges' grid wasn't tested.", "Our DFT code, a second code with its own datasets, differed on the energies between states and tops by a mean 0.02 eV (1% of their mean size) and at most 0.14 eV, in 122 cases, and in r²SCAN+rVV10 by a mean 0.02 eV (1% of their mean size) and at most 0.15 eV, in 122 cases. It didn't repeat the formation energies.", "On lattice sites, a larger slab moved those differences in rev-vdW-DF2 by a mean 0.11 eV (13% of their mean size) and at most 0.53 eV, in 18 cases, and the formation energies by a mean 0.09 eV (5% of their mean size) and at most 0.59 eV, in 20 cases.", "Between the atoms, a larger slab moved those differences in rev-vdW-DF2 by a mean 0.08 eV (4% of their mean size) and at most 0.37 eV, in 9 cases, and the formation energies by a mean 0.05 eV (4% of their mean size) and at most 0.20 eV, in 9 cases.", "With three times the starts, on the same potential, 1 of 119 states and 1 of 15 tops were new or over 0.05 eV lower."], "states": {"on the face": {"mean_formation_energy_eV": {"from": "H2O less H2, in the gas", "rev-vdW-DF2": -0.23, "RPBE": 0.12, "BEEF-vdW": -0.18, "r²SCAN+rVV10": -0.32, "range": "0.44 eV, 207% of their mean size", "signs": "differ"}, "in_rev-vdW-DF2": {"depth_Å": -0.75, "height_over_the_clean_face's_outermost_atoms_Å": 0.31, "nearest_neighbours_Å": {"Si": [1.64], "Rh": [2.06]}, "nearest_other_guest_Å": 2.59, "bader_charge_e": -1.25, "largest_move_of_a_film_atom_Å": 2.18, "strain_energy_of_the_film_without_its_guests_on_the_structures_mesh_eV": 7.89, "wavenumbers_cm-1": "266 392 747", "it_and_its_neighbours_Å": "O 0.00 0.00 0.31; Si -1.26 1.01 0.59; Rh 0.42 -1.56 -0.97; O -1.87 0.43 2.06; O 2.77 -0.05 0.31; O 1.27 4.41 1.08; O 4.47 2.13 0.69; O 4.47 0.08 2.29; O -3.09 -1.89 0.97; O 2.23 1.97 1.94"}}, "shallow": {"energy_over_that_on_the_face_eV": {"rev-vdW-DF2": 0.54, "RPBE": 0.55, "BEEF-vdW": 0.45, "r²SCAN+rVV10": 0.63, "range": "0.18 eV, 33% of their mean size", "signs": "agree"}, "in_rev-vdW-DF2": {"depth_Å": 1.28, "height_over_the_clean_face's_outermost_atoms_Å": -1.19, "nearest_neighbours_Å": {"Si": [1.71, 1.74], "Rh": [2.14]}, "nearest_other_guest_Å": 2.51, "bader_charge_e": -1.48, "largest_move_of_a_film_atom_Å": 2.12, "strain_energy_of_the_film_without_its_guests_on_the_structures_mesh_eV": 9.32, "wavenumbers_cm-1": "262 418 691", "it_and_its_neighbours_Å": "O 0.00 0.00 -1.19; Si 0.27 0.53 -2.79; Si 0.12 -1.55 -0.39; Rh -1.81 1.05 -0.70; O -3.98 -0.74 1.72; O 0.22 -0.90 1.15; O -1.36 3.82 1.29; O 1.89 1.34 0.60; O 2.36 -0.29 2.50; O 3.07 -2.56 1.04; O -0.06 1.50 2.22"}}, "deep": {"energy_over_that_on_the_face_eV": {"rev-vdW-DF2": 0.85, "RPBE": 0.81, "BEEF-vdW": 0.74, "r²SCAN+rVV10": 0.89, "range": "0.15 eV, 18% of their mean size", "signs": "agree"}, "in_rev-vdW-DF2": {"depth_Å": 3.52, "height_over_the_clean_face's_outermost_atoms_Å": -3.93, "nearest_neighbours_Å": {"Si": [1.7, 1.72]}, "nearest_other_guest_Å": 5.29, "bader_charge_e": -1.54, "largest_move_of_a_film_atom_Å": 2.12, "strain_energy_of_the_film_without_its_guests_on_the_structures_mesh_eV": 9.94, "wavenumbers_cm-1": "254 558 576", "it_and_its_neighbours_Å": "O 0.00 0.00 -3.93; Si 1.65 0.32 -4.23; Si -0.70 -0.51 -5.42; O -3.73 3.45 2.10; O 0.51 3.02 0.39; O 1.15 -1.31 1.47; O 2.28 5.11 0.53; O 2.48 3.23 2.30; O 3.91 1.18 1.20; O 2.42 -3.73 2.10"}}}, "barriers": {"from the face to the shallow state": "Unknown, which doesn't show that it's high. The search hadn't ended after 170 DFT calculations.", "from the shallow state to the deep state": "Unknown, which doesn't show that it's high. The search with the potential found no route."}, "doubts": ["Some of these results are doubtful; see the notes after them."], "notes_on_the_results": {"doubts": ["The layer has rebuilt the face, with one of the film's atoms 2.2 Å off its clean site. The film's sites are counted from that form, and other such forms may be lower.", "The state on the face isn't the lowest that was found. A structure with one of the film's atoms moved by over 1.5 Å lies 1.06 eV lower, in rev-vdW-DF2 on the structures' mesh, and such structures weren't sought for themselves.", "The shallow state has a whole plane of the film shifted sideways by 0.3 Å, so its energy may depend on the slab's size.", "The shallow state isn't the lowest that was found. A structure with one of the film's atoms moved by over 1.5 Å lies 0.32 eV lower, in rev-vdW-DF2 on the structures' mesh, and such structures weren't sought for themselves.", "The deep state has a whole plane of the film shifted sideways by 0.3 Å, so its energy may depend on the slab's size."]}, "run_times": ["rev-vdW-DF2 single points on a crystal at several volumes in VASP (8 atoms): 872 s on 16 vCPUs (AMD EPYC).", "RPBE single points on a crystal at several volumes in VASP (8 atoms): 295 s on 16 vCPUs (AMD EPYC).", "BEEF-vdW single points on a crystal at several volumes in VASP (8 atoms): 846 s on 16 vCPUs (AMD EPYC).", "r²SCAN+rVV10 single points on a crystal at several volumes in VASP (8 atoms): 819 s on 16 vCPUs (AMD EPYC).", "a search with the learned potential PET-MAD, 15 runs (64 to 72 atoms): 23 to 8,318 s each on 16 vCPUs (AMD EPYC, Intel Xeon).", "rev-vdW-DF2 relaxation of a slab in VASP, with the learned potential PET-MAD choosing the steps, 29 runs (64 to 72 atoms): 491 to 6,715 s each on 16 vCPUs (AMD EPYC, Intel Xeon).", "rev-vdW-DF2 single point on a slab in VASP, with Bader's charges by critic2, 9 runs (64 to 72 atoms): 600 to 1,103 s each on 16 vCPUs (AMD EPYC, Intel Xeon).", "RPBE, BEEF-vdW and r²SCAN+rVV10 single points on a slab in VASP, 6 runs (64 to 72 atoms): 2,163 to 4,090 s each on 16 vCPUs (AMD EPYC, Intel Xeon).", "rev-vdW-DF2 test for spin in VASP (64 atoms): 1,634 s on 16 vCPUs (AMD EPYC).", "rev-vdW-DF2 test for spin, force constants of a guest, and single point without it in VASP, 5 runs (72 atoms): 3,915 to 10,380 s each on 16 vCPUs (AMD EPYC, Intel Xeon).", "rev-vdW-DF2 search for a saddle in VASP, with the learned potential PET-MAD choosing the steps, 2 runs (72 atoms): 3,231 to 4,370 s each on 16 vCPUs (AMD EPYC).", "rev-vdW-DF2 relaxations from a saddle's two sides in VASP, with the learned potential PET-MAD choosing the steps (72 atoms): 2,611 s on 16 vCPUs (AMD EPYC).", "rev-vdW-DF2 band between two minima in VASP, with the learned potential PET-MAD choosing the steps, 2 runs (72 atoms): 12,539 to 27,350 s each on 32 vCPUs (AMD EPYC, Intel Xeon).", "rev-vdW-DF2 relaxation of a molecule, and its single points in four functionals, in VASP, 2 runs (2 to 3 atoms): 132 to 209 s each on 16 vCPUs (AMD EPYC)."]}